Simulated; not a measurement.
{"what": "The passage of one Y atom through monolayer 1H-WS₂ with a vacancy of one W and three of its S neighbours (cut from the upper face).", "series": ["Metals through monolayer 1H-WS₂ with a vacancy of one W and three of its S neighbours (cut from the upper face) (the metal changes)", "Y through openings in monolayer 1H-WS₂ (the opening changes)"], "method": "Plane-wave PAW DFT in our DFT code, with a smooth cutoff about 330 eV, Gaussian smearing of 0.01 eV, a dipole correction and a search for lower electronic states at each minimum and top. Structures, and every value that names no other method, are from r²SCAN+rVV10 on Γ alone, at its own lattice constant. The values of HSE06+rVV10, rev-vdW-DF2, RPBE are single points at those structures, and not their own minima or saddles. HSE06's rVV10 has our DFT code's own fitted damping. RPBE has no dispersion. Each value under energies includes the change that r²SCAN+rVV10 gave on a Γ-centred 3×3 k-mesh. The periodic cell is neutral, with one guest, and the sheet free-standing, with no substrate, metal film or field. Energies are static, with no zero-point or thermal terms, and with collinear spin and no spin–orbit coupling.", "search": "The learned potential PET-MAD-S 1.6 proposed the structures: it dropped the atom on up to ten spots of each face (or of one, where they're alike) and put it at 16 random places in the sheet, all within 2.4 Å of the defect's middle, and relaxed 10 ways through, of which 1 had its minima relaxed in DFT. The minima and tops given here were then relaxed in r²SCAN+rVV10, with every atom free and the cell fixed, the tops by a climbing elastic band. The atom was also dropped into the widest channel, and straight over the potential's best landing, in r²SCAN+rVV10 itself. The path is the lowest over all those hops, which may be joined through copies by symmetry. Hops that looked far lower than the highest weren't climbed. No path was tried on which the atom stays behind in place of one of the sheet's, so a lower route may exist.", "lab_check": "The barriers are unchecked, as we found no measured one for a metal's passage through a known opening. Against related measurements, mostly on supported sheets or bulk crystals, r²SCAN+rVV10 missed two of our marks. Taking a top under the free atom's energy plus 0.3 eV as passable, it gave 4 of 5 reported outcomes (3 of them inferred with DFT's help), but not the only one that was blocked, Au at bilayer silica. For K on graphene it gave a binding 46% (0.46 eV) stronger, and a height just over 7% lower, than those on graphite, against marks of 25% and 7%. It met our marks on 6 bond lengths in graphene's holes (1.2% off on average; 4 are EXAFS fits of N-doped carbon powders) and on adatoms' sites and magnetism (5 of 6 right, but not Co's site).", "known_errors": "The search can miss a lower path or minimum. A second one, with other random starts and twice the effort, moved 5 of 58 random cases' barriers by over 0.1 eV: one down by 0.4 eV (53%), and four up by 8 to 14%. Another learned potential led DFT to a barrier over 0.1 eV lower in 2 of 27 (by 4 to 5%), and to such a deeper minimum in 1 of 28 (by 7% of its binding). Cells about twice as large moved 10 barriers by 0.05 eV on average (1.5% of their mean, but 45% of the smallest), and their binding energies by up to 7%, though the cases that depend most on the k-mesh weren't among them. In 4 cases VASP, on the same structures, differed by up to 0.02 eV in the barrier (at most 8%) and up to 0.13 eV in the binding energy (29% of that one).", "definitions": "A minimum counts if the guest has pulled none of the sheet's atoms from its place and lies within 3.2 Å of the defect's axis, or else only where no other was found. A landing is the lowest such one that an atom dropped from that side relaxed into, which can lie within the sheet, or at which the proposed paths stopped at over 2.1 Å from the middle on that side, if the way from there has the same top. A barrier is the path's top over that landing, so it leaves out the energy to get away again afterwards. The binding energy is the free atom's and the empty sheet's, less that of the deepest minimum that counts, which needn't lie on the path. A height is over the sheet's middle plane, as that lies about the atom. The solid metal is hcp Y.", "empty_sheet": {"cell": "W26S51", "unstrained_lattice_constant_A": 3.17, "faces_are_alike": false, "widest_straight_channel_radius_to_the_nuclei_A": 1.7, "cell_moment_muB": {"r²SCAN+rVV10": 0.0, "HSE06+rVV10": 0.0, "rev-vdW-DF2": 0.0, "RPBE": 0.0}, "highest_filled_and_lowest_empty_level_from_the_upper_vacuum_eV": {"r²SCAN+rVV10": [-5.67, -4.69], "HSE06+rVV10": [-5.92, -4.55]}, "about": "This is the lowest form that was found from starts near the plain cut. One whose atoms have hopped to other sites could be lower.", "largest_move_as_the_opening_relaxed_A": 2.45, "rebuilt": "Its lowest form that was found, which is used here, has moved one S from a height of -1.6 to 0.8 Å."}, "free_atom_moment_muB": {"r²SCAN+rVV10": 1.0, "HSE06+rVV10": 1.0, "rev-vdW-DF2": 1.0, "RPBE": 1.0}, "outcome": "In r²SCAN+rVV10 the opening holds the atom 4.9 eV more tightly than the perfect sheet does, so getting away costs more than passing.", "energies": {"barrier_from_above_eV": {"r²SCAN+rVV10": 0.73, "HSE06+rVV10": 0.66, "rev-vdW-DF2": 0.73, "RPBE": 0.66}, "barrier_from_below_eV": {"r²SCAN+rVV10": 0.33, "HSE06+rVV10": 0.22, "rev-vdW-DF2": 0.31, "RPBE": 0.3}, "binding_energy_eV": {"r²SCAN+rVV10": 6.84, "HSE06+rVV10": 7.02, "rev-vdW-DF2": 6.71, "RPBE": 5.94}, "top_over_the_free_atom_eV": {"r²SCAN+rVV10": -6.0, "HSE06+rVV10": -6.26, "rev-vdW-DF2": -5.8, "RPBE": -5.11}, "top_over_the_deepest_minimum_eV": {"r²SCAN+rVV10": 0.84, "HSE06+rVV10": 0.75, "rev-vdW-DF2": 0.91, "RPBE": 0.83}, "deepest_minimum_over_the_solid_metal_eV": {"r²SCAN+rVV10": -2.51}, "top_over_the_solid_metal_eV": {"r²SCAN+rVV10": -1.66}, "deepest_minimum_over_an_adatom_on_the_perfect_sheet_eV": {"r²SCAN+rVV10": -4.86, "HSE06+rVV10": -5.18, "rev-vdW-DF2": -4.78, "RPBE": -4.7}, "top_over_an_adatom_on_the_perfect_sheet_eV": {"r²SCAN+rVV10": -4.02, "HSE06+rVV10": -4.42, "rev-vdW-DF2": -3.88, "RPBE": -3.88}}, "agreement": {"barrier_from_above": "The 4 functionals span 0.07 eV (10% of r²SCAN+rVV10's value), and agree on the sign.", "binding_energy": "The 4 functionals span 1.08 eV (16% of r²SCAN+rVV10's value), and agree on the sign.", "top_over_the_free_atom": "The 4 functionals span 1.15 eV (19% of r²SCAN+rVV10's value), and agree on the sign."}, "rates": {"about": "log₁₀ of the passages a second of an atom at the upper landing, by Arrhenius's law with an assumed, and not calculated, attempt frequency of 10¹³ per second. It leaves out getting away on the far side, and the atom's leaving by easier ways.", "at_100_C": {"r²SCAN+rVV10": 3.1, "HSE06+rVV10": 4.1, "rev-vdW-DF2": 3.1, "RPBE": 4.1, "spread_in_decades": 0.9}, "at_400_C": {"r²SCAN+rVV10": 7.5, "HSE06+rVV10": 8.1, "rev-vdW-DF2": 7.5, "RPBE": 8.1, "spread_in_decades": 0.5}}, "landing_from_above": {"height_A": 0.72, "nearest_neighbours_A": {"S": [2.54, 2.77, 2.77, 2.93], "W": [3.03, 3.04, 3.34, 3.35, 3.63, 3.64]}, "guest_hirshfeld_moment_muB": 0.09, "guest_bader_charge_e": 1.7, "largest_move_of_a_sheet_atom_A": 1.04, "cell_moment_muB": {"r²SCAN+rVV10": 1.0, "HSE06+rVV10": 1.0, "rev-vdW-DF2": 1.0, "RPBE": 1.0}, "highest_filled_and_lowest_empty_level_from_the_upper_vacuum_eV": {"r²SCAN+rVV10": [-5.36, -5.0], "HSE06+rVV10": [-5.6, -4.93]}}, "landing_from_below": {"height_A": -1.47, "nearest_neighbours_A": {"S": [2.51, 2.51, 2.76], "W": [3.0, 3.0, 3.5, 3.5]}, "guest_hirshfeld_moment_muB": 0.01, "guest_bader_charge_e": 1.73, "largest_move_of_a_sheet_atom_A": 0.76, "cell_moment_muB": {"r²SCAN+rVV10": 1.0, "HSE06+rVV10": 1.0, "rev-vdW-DF2": 1.0, "RPBE": 1.0}, "highest_filled_and_lowest_empty_level_from_the_upper_vacuum_eV": {"r²SCAN+rVV10": [-5.58, -5.23], "HSE06+rVV10": [-5.76, -5.17]}}, "deepest_minimum": {"height_A": 0.53, "nearest_neighbours_A": {"S": [2.73, 2.73, 2.73], "W": [3.2, 3.2, 3.25, 3.25, 3.28, 3.28]}, "guest_hirshfeld_moment_muB": 0.08, "guest_bader_charge_e": 1.64, "largest_move_of_a_sheet_atom_A": 2.47, "cell_moment_muB": {"r²SCAN+rVV10": 1.0, "HSE06+rVV10": 1.0, "rev-vdW-DF2": 1.0, "RPBE": 1.0}, "highest_filled_and_lowest_empty_level_from_the_upper_vacuum_eV": {"r²SCAN+rVV10": [-5.41, -5.06], "HSE06+rVV10": [-5.68, -5.01]}}, "top_of_the_path": {"height_A": -0.76, "nearest_neighbours_A": {"S": [2.53, 2.53, 2.73], "W": [3.15, 3.17, 3.29, 3.32, 3.38, 3.4]}, "guest_hirshfeld_moment_muB": 0.12, "guest_bader_charge_e": 1.74, "largest_move_of_a_sheet_atom_A": 0.91, "cell_moment_muB": {"r²SCAN+rVV10": 1.0, "HSE06+rVV10": 1.0, "rev-vdW-DF2": 1.0, "RPBE": 1.0}, "highest_filled_and_lowest_empty_level_from_the_upper_vacuum_eV": {"r²SCAN+rVV10": [-5.75, -5.34], "HSE06+rVV10": [-6.02, -5.21]}, "energy_of_bending_the_sheet_alone_eV": 2.27}, "path": {"about": "From above to below, in r²SCAN+rVV10, without the finer mesh. Energies count from the landing from above, and the images' include the smearing's entropy.", "steps": [{"minimum_eV": 0.0, "height_A": 0.72, "nearest_neighbours_A": {"S": [2.54, 2.77, 2.77, 2.93], "W": [3.03, 3.04, 3.34, 3.35, 3.63, 3.64]}}, {"hop": "climbed", "top_eV": 0.71, "images_height_A": [0.72, 0.51, 0.11, -0.27, -0.76, -1.29, -1.47], "images_eV": [0.0, 0.12, 0.38, 0.56, 0.71, 0.51, 0.42], "images_cell_moment_muB": [1.0, 1.0, 1.0, 1.0, 1.0, 1.0, 1.0]}, {"minimum_eV": 0.42, "height_A": -1.47, "nearest_neighbours_A": {"S": [2.51, 2.51, 2.76], "W": [3.0, 3.0, 3.5, 3.5]}}], "crosses_this_far_from_the_axis_A": 0.1}, "structures": {"about": "Cartesian positions in Å, from r²SCAN+rVV10, of the guest and of 24 of the sheet's atoms about its way.", "cell": [[14.265, 8.236, 0.0], [-14.265, 8.236, 0.0], [0.0, 0.0, 17.0]], "empty": ["W 3.17 0.02 -0.01", "S 4.71 -0.87 1.56", "S 4.72 -0.92 -1.58", "S -2.96 1.71 1.44", "S -3.17 1.83 -1.69", "S 1.16 -0.67 0.84", "W -1.57 2.78 -0.19", "S 0.06 1.61 -1.25", "S -1.55 4.51 1.47", "W 1.62 2.80 -0.10", "S 3.09 1.85 1.53", "S 3.17 1.78 -1.62", "S 1.56 4.56 1.51", "S 1.63 4.58 -1.64", "W -1.62 -2.80 -0.10", "S -0.05 -3.60 1.53", "S 0.05 -3.64 -1.62", "W 1.57 -2.75 -0.01", "S 3.10 -3.64 1.56", "S 3.16 -3.63 -1.58", "S -3.17 -3.63 1.51", "S -4.68 -0.91 1.47", "W -3.19 -0.04 -0.19", "S -1.36 -0.86 -1.25"], "landing_from_above": ["Y -0.39 0.24 0.78", "W 3.16 -0.07 0.12", "S 4.79 -0.89 1.63", "S 4.67 -0.95 -1.51", "S -2.88 1.66 1.41", "S -3.15 1.82 -1.73", "S 1.65 -0.95 1.71", "W -1.54 2.85 -0.23", "S 0.05 1.74 -1.50", "S -1.55 4.55 1.44", "W 1.55 2.81 -0.09", "S 3.06 1.86 1.54", "S 3.12 1.70 -1.54", "S 1.53 4.59 1.49", "S 1.61 4.58 -1.66", "W -1.66 -2.74 -0.09", "S -0.08 -3.58 1.54", "S 0.09 -3.55 -1.54", "W 1.65 -2.70 0.12", "S 3.17 -3.70 1.63", "S 3.16 -3.57 -1.51", "S -3.21 -3.62 1.49", "S -4.71 -0.94 1.44", "W -3.24 -0.10 -0.23", "S -1.48 -0.91 -1.50"], "landing_from_below": ["Y 0.59 -0.34 -1.42", "W 3.19 -0.06 0.05", "S 4.74 -0.89 1.65", "S 4.75 -0.97 -1.51", "S -2.95 1.70 1.40", "S -3.21 1.85 -1.71", "S 1.28 -0.74 1.23", "W -1.56 2.76 -0.23", "S 0.01 2.06 -1.85", "S -1.52 4.47 1.45", "W 1.55 2.80 -0.21", "S 3.02 1.86 1.48", "S 3.16 1.71 -1.63", "S 1.53 4.51 1.46", "S 1.64 4.64 -1.68", "W -1.65 -2.74 -0.21", "S -0.10 -3.55 1.48", "S 0.10 -3.59 -1.63", "W 1.64 -2.74 0.05", "S 3.14 -3.66 1.64", "S 3.22 -3.63 -1.51", "S -3.14 -3.58 1.46", "S -4.63 -0.92 1.45", "W -3.17 -0.03 -0.23", "S -1.78 -1.04 -1.85"], "deepest_minimum": ["Y -0.06 0.03 0.43", "W 3.18 -0.07 -0.13", "S 4.67 -0.93 1.54", "S 4.81 -0.93 -1.61", "S -2.84 1.64 1.46", "S -3.15 1.82 -1.63", "S 1.54 -0.89 -1.59", "W -1.50 2.83 -0.16", "S 0.00 1.82 -1.64", "S -1.52 4.52 1.53", "W 1.53 2.81 -0.14", "S 2.91 1.69 1.49", "S 3.16 1.83 -1.62", "S 1.53 4.53 1.54", "S 1.61 4.64 -1.63", "W -1.67 -2.73 -0.14", "S -0.01 -3.36 1.49", "S 0.00 -3.65 -1.62", "W 1.65 -2.71 -0.13", "S 3.14 -3.58 1.54", "S 3.21 -3.70 -1.61", "S -3.15 -3.59 1.54", "S -4.68 -0.94 1.53", "W -3.20 -0.11 -0.16", "S -1.57 -0.91 -1.64"], "top_of_the_path": ["Y 0.18 -0.09 -0.81", "W 3.19 -0.08 0.13", "S 4.78 -0.90 1.68", "S 4.72 -0.97 -1.47", "S -2.85 1.64 1.31", "S -3.16 1.83 -1.75", "S 1.45 -0.84 1.49", "W -1.48 2.82 -0.30", "S 0.05 2.14 -1.99", "S -1.50 4.48 1.42", "W 1.52 2.86 -0.22", "S 2.98 1.89 1.50", "S 3.12 1.68 -1.57", "S 1.51 4.55 1.46", "S 1.65 4.69 -1.70", "W -1.71 -2.74 -0.22", "S -0.14 -3.53 1.50", "S 0.11 -3.55 -1.57", "W 1.66 -2.73 0.13", "S 3.17 -3.69 1.68", "S 3.20 -3.61 -1.47", "S -3.18 -3.59 1.46", "S -4.63 -0.94 1.42", "W -3.18 -0.13 -0.30", "S -1.81 -1.11 -1.97"]}, "run_times": ["relaxation with r²SCAN+rVV10 in our DFT code (3 atoms): 5 s on 8 vCPUs (AMD EPYC).", "starting structures, relaxed by the learned potential PET-MAD-S 1.6 (77 atoms): 60 s on 4 vCPUs (AMD EPYC).", "r²SCAN+rVV10 relaxations in our DFT code, with searches for lower electronic states, 33 runs (77 to 78 atoms): 67 to 1,199 s each on 16 vCPUs (AMD EPYC, Intel Xeon).", "a search for resting places and paths, by the learned potential PET-MAD-S 1.6 (78 atoms): 1,152 s on 8 vCPUs (AMD EPYC).", "r²SCAN+rVV10 climbing elastic band in our DFT code, with a search for lower electronic states at its top (78 atoms): 1,234 s on 16 vCPUs (Intel Xeon).", "single points in our DFT code, with searches for lower electronic states, by r²SCAN+rVV10, rev-vdW-DF2, RPBE, 6 runs (1 to 78 atoms): 49 to 1,524 s each on 16 vCPUs (AMD EPYC, AMD EPYC 9755, Intel Xeon).", "HSE06+rVV10 single point in our DFT code, started from r²SCAN+rVV10's, with searches for lower electronic states, 4 runs (78 atoms): 44 to 66 s each on one H100.", "single points in our DFT code, with searches for lower electronic states, by r²SCAN+rVV10 (77 atoms): 441 s on 16 vCPUs (Intel Xeon).", "HSE06+rVV10 single point in our DFT code, started from r²SCAN+rVV10's, with searches for lower electronic states, 2 runs (1 to 77 atoms): 14 to 36 s each on one H200.", "r²SCAN+rVV10 relaxation of the solid metal in our DFT code (2 atoms): 35 s on 8 vCPUs (AMD EPYC)."]}